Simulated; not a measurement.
{"material": "amorphous SiO₂/largely crystalline HfO₂ with an oxide layer of 50% Ge and 50% Pm", "family": "dipole layers between amorphous silica and largely crystalline hafnia", "design": {"dopant": "Pm", "codopant": "Ge", "share": 50}, "added_cations_1e14_per_cm2": {"Ge": 3.63, "Pm": 3.63}, "method": "Learned potentials made this structure. NEP89 quenched the two films, and PET-MAD relaxed them, and then, with every mass set to 25 u, melted the middle of the stack at 5000 K, held it at 3200 K for 4.5 ps, cooled it to 1400 K in 9 ps and then to 100 K, and relaxed it. r²SCAN in our DFT code at 500 eV (PAW, Γ point, dipole correction) then relaxed it for up to 12 steps, towards 0.12 eV/Å. Atoms tagged 0 stayed where the potentials put them, and those tagged 2 moved as one body. The undoped stacks' and crystalline oxides' values were calculated beforehand in our DFT code, with the same PAW files. A threshold shift is the vacuum step of a blank, which is the same stack with a layer of HfO₂, less this stack's. The learned potential is poor for open 4f shells, so it melted La in place of Pm, and only the DFT relaxation tells the two apart. There Pm is trivalent, with its 4f electrons held in the core, so their levels are left out of the gap.", "check_against_measurements": "This method missed its check: for six elements, differences between mean shifts were 0.32 V off, where 0.25 was allowed and predicting no change gives 0.44. That supports a large change's direction, and not its size. The other quantities are unchecked. No measured shift was compared for Ge. No measured shift was compared for Pm.", "limits": "There is no silicon channel, gate metal or fixed charge, and the layer was put at the interface by hand. The potentials have no explicit long-range electrostatics. PET-MAD's energies favour large dipoles more than r²SCAN's do, so it probably exaggerates differences between layers. The slab's free faces can set its gap. The melt's height is fixed by an assumed volume for each oxide, which the added thickness mostly repeats.", "note": "This is one small glass. Its step scatters from glass to glass by 0.6 to 1.2 V, depending on the layer, so only the mean of many is a prediction. A state's shares are as our DFT code divides it among the atoms, and another division would give other shares.", "caution": "Some of these results are doubtful; see the notes after them.", "zero_of_the_shifts": "The blank only adds HfO₂ to HfO₂, which should shift nothing, yet its vacuum step lies 0.26 ± 0.05 V from that of the stack with no layer, for an unknown cause. So the zero of these shifts is unsure by about that much, and those from the blank were mostly more negative than the measured ones. This layer's mean shift is negative from the blank and positive from the stack with no layer, so the calculation doesn't show which way it moves a threshold.", "threshold_shift_of_all_cells_V": {"mean": -0.233, "standard_error": 0.072, "cells": 126, "mean_from_the_stack_with_no_layer": 0.036}, "r2SCAN": {"vacuum_step_hafnia_less_silica_eV": -2.561, "slab_gap_eV": 3.612, "highest_filled_state_shares": {"O": 0.95, "Si": 0.04, "Hf": 0.0, "Pm": 0.01, "Ge": 0.0}, "lowest_empty_state_shares": {"O": 0.39, "Si": 0.0, "Hf": 0.6, "Pm": 0.0, "Ge": 0.0}, "threshold_shift_V": 0.881, "largest_force_left_eV_per_angstrom": 0.11, "dopants": {"Ge": {"effective_coordination_number": 4.78, "oxygen_bond_angstrom": 1.817, "share_of_its_oxygens_on_Si": 0.24, "share_of_its_oxygens_on_Hf": 0.53}, "Pm": {"effective_coordination_number": 5.64, "oxygen_bond_angstrom": 2.37, "share_of_its_oxygens_on_Si": 0.48, "share_of_its_oxygens_on_Hf": 0.38}}, "Si_O_Si_bridges": 43, "oxygens_on_one_Si": 11, "O_O_bonds": 0}, "structure_from_the_learned_potentials": {"cell_angstrom": [10.5, 10.5, 29.0], "elements": "O O Si O O Si O Si Si O O O Si O O O O O O O O O O Si O O O O O Si Si O Si Si O O O O Si O O O O Si Si O Si Si Si O O Si Si O Si O O O Si O O O Si O Si O O Si O O O Si O O Hf O O O Hf O Hf O O O O O O Hf O O Hf O O O O O Hf O Hf O Hf O Hf O Hf Hf O Hf Hf Hf O Hf O O Hf O O Hf O Hf O Hf O O O O O O O O Hf Hf O Hf O O O O Hf O Hf O O O O O O O O O O O O O O Pm Pm O O Pm O Ge Ge Pm Ge Ge", "tags": "1011100100000111101111000110011001011110001000101000001011010010000110101212212112111221121111211222112222122221212121221122122111121112222112121111111111111111111111", "positions_angstrom": [[7.016, 7.744, 11.54], [4.267, 9.809, 8.636], [1.875, 3.724, 10.83], [0.594, 5.152, 15.353], [0.984, 4.919, 11.557], [1.011, 0.326, 6.589], [6.202, 9.382, 6.716], [7.957, 0.273, 11.773], [4.406, 6.244, 7.058], [1.91, 1.123, 5.487], [3.037, 5.492, 7.448], [6.726, 3.792, 5.028], [10.164, 8.204, 6.476], [1.191, 6.749, 9.768], [8.484, 6.105, 15.315], [10.471, 8.58, 16.075], [8.936, 3.787, 11.138], [7.624, 4.59, 7.446], [2.647, 1.022, 10.179], [6.784, 10.074, 12.697], [3.334, 3.691, 11.6], [0.787, 2.604, 11.378], [8.337, 10.475, 7.706], [10.288, 6.881, 9.018], [7.386, 8.302, 8.755], [1.974, 3.929, 9.23], [8.424, 9.716, 10.628], [5.408, 3.419, 7.31], [9.9, 5.67, 8.012], [3.694, 7.099, 13.033], [6.442, 8.461, 12.904], [10.489, 1.35, 7.294], [3.357, 1.663, 6.014], [1.754, 7.748, 10.904], [8.288, 2.269, 6.374], [9.594, 5.441, 13.065], [3.057, 7.053, 11.537], [2.513, 3.966, 14.031], [7.959, 8.194, 10.272], [9.252, 4.658, 5.524], [2.946, 2.609, 7.295], [0.332, 9.541, 5.863], [4.423, 5.638, 13.195], [2.288, 4.052, 7.623], [7.985, 3.82, 6.056], [8.599, 2.178, 9.01], [7.911, 2.892, 10.291], [4.647, 9.438, 7.095], [2.794, 10.292, 9.188], [0.233, 6.815, 5.841], [1.908, 10.267, 7.813], [6.268, 4.406, 8.299], [8.918, 1.454, 7.613], [4.84, 5.424, 5.692], [1.881, 4.166, 15.504], [10.433, 8.205, 8.09], [2.183, 9.12, 10.154], [6.646, 3.796, 9.747], [7.622, 9.087, 7.37], [9.152, 7.112, 10.157], [4.16, 0.255, 6.242], [5.475, 5.844, 8.266], [10.191, 4.082, 12.172], [4.175, 7.852, 6.848], [10.364, 5.351, 6.479], [8.543, 8.26, 6.317], [1.026, 4.237, 6.622], [3.826, 4.123, 13.1], [6.935, 8.152, 14.419], [4.233, 2.712, 5.098], [7.346, 1.659, 11.2], [5.255, 3.833, 5.713], [7.712, 3.647, 14.102], [6.72, 0.76, 23.912], [4.398, 4.333, 17.938], [6.723, 4.259, 23.922], [1.469, 0.758, 23.912], [3.714, 0.532, 16.746], [2.764, 9.5, 23.543], [5.602, 0.848, 20.337], [4.416, 7.663, 18.485], [9.49, 2.508, 22.153], [2.746, 0.58, 19.977], [1.413, 2.694, 16.074], [9.043, 0.398, 16.907], [9.162, 7.76, 23.964], [6.768, 6.006, 21.96], [1.81, 0.808, 16.182], [3.368, 5.833, 19.015], [6.765, 9.509, 21.955], [1.511, 6.072, 19.743], [5.652, 4.273, 20.296], [0.53, 7.724, 20.368], [2.589, 8.383, 18.786], [6.769, 2.516, 21.958], [0.467, 5.715, 18.154], [7.083, 5.933, 19.792], [1.517, 6.004, 21.96], [2.767, 2.503, 23.546], [6.721, 7.761, 23.913], [6.936, 9.414, 19.854], [7.914, 7.75, 19.977], [8.016, 9.506, 23.538], [4.237, 9.502, 22.153], [0.103, 0.757, 22.438], [8.017, 2.506, 23.542], [8.127, 5.92, 17.938], [8.017, 6.006, 23.545], [2.766, 6.001, 23.548], [0.102, 7.756, 22.439], [3.91, 7.754, 23.97], [4.252, 0.975, 18.729], [3.915, 4.252, 23.972], [0.149, 0.766, 20.336], [5.351, 7.754, 22.442], [7.598, 8.51, 17.093], [4.239, 6.004, 22.159], [6.821, 2.596, 19.885], [1.469, 7.753, 23.915], [0.106, 4.257, 22.443], [3.093, 2.851, 18.759], [9.514, 4.436, 18.005], [9.161, 0.754, 23.963], [9.488, 9.508, 22.147], [6.56, 1.588, 15.422], [3.909, 0.748, 23.966], [1.519, 2.513, 21.959], [9.723, 9.417, 18.835], [0.76, 4.241, 20.312], [7.999, 0.843, 19.418], [1.283, 9.519, 19.743], [5.356, 4.256, 22.446], [5.577, 2.54, 18.266], [1.448, 2.368, 19.816], [8.191, 4.104, 19.65], [4.242, 2.506, 22.159], [1.515, 9.504, 21.956], [9.165, 4.255, 23.966], [5.351, 0.754, 22.44], [5.426, 7.82, 20.255], [6.902, 6.53, 16.404], [1.472, 4.256, 23.92], [4.824, 8.297, 12.997], [9.489, 6.006, 22.156], [2.598, 7.382, 14.148], [9.14, 3.607, 16.239], [10.171, 3.214, 13.623], [4.962, 3.135, 13.716], [10.202, 2.529, 18.607], [5.081, 7.709, 16.563], [9.281, 0.546, 12.651], [0.744, 8.341, 12.029], [5.4, 9.67, 18.405], [5.898, 4.525, 16.18], [3.085, 4.601, 16.517], [5.789, 9.816, 15.841], [1.181, 0.368, 11.963], [5.722, 5.986, 18.257], [1.026, 0.426, 18.009], [9.046, 1.556, 14.751], [1.135, 0.331, 14.436], [9.243, 4.618, 14.664], [6.223, 3.259, 14.937], [0.331, 7.316, 14.141], [9.652, 0.807, 18.622], [9.256, 9.074, 17.124]]}, "structure_after_r2SCAN": {"cell_angstrom": [10.5, 10.5, 29.0], "elements": "O O Si O O Si O Si Si O O O Si O O O O O O O O O O Si O O O O O Si Si O Si Si O O O O Si O O O O Si Si O Si Si Si O O Si Si O Si O O O Si O O O Si O Si O O Si O O O Si O O Hf O O O Hf O Hf O O O O O O Hf O O Hf O O O O O Hf O Hf O Hf O Hf O Hf Hf O Hf Hf Hf O Hf O O Hf O O Hf O Hf O Hf O O O O O O O O Hf Hf O Hf O O O O Hf O Hf O O O O O O O O O O O O O O Pm Pm O O Pm O Ge Ge Pm Ge Ge", "tags": "1011100100000111101111000110011001011110001000101000001011010010000110101212212112111221121111211222112222122221212121221122122111121112222112121111111111111111111111", "positions_angstrom": [[6.996, 7.692, 11.471], [4.267, 9.809, 8.636], [1.951, 3.622, 10.76], [0.662, 5.064, 15.214], [1.117, 4.842, 11.495], [1.011, 0.326, 6.589], [6.202, 9.382, 6.716], [7.951, 0.244, 11.747], [4.406, 6.244, 7.058], [1.91, 1.123, 5.487], [3.037, 5.492, 7.448], [6.726, 3.792, 5.028], [10.164, 8.204, 6.476], [1.207, 6.748, 9.738], [8.601, 6.09, 15.054], [10.497, 8.565, 15.671], [8.978, 3.734, 11.084], [7.624, 4.59, 7.446], [2.624, 1.046, 10.154], [6.804, 10.014, 12.694], [3.452, 3.604, 11.416], [0.803, 2.56, 11.324], [8.337, 10.475, 7.706], [10.288, 6.881, 9.018], [7.386, 8.302, 8.755], [1.936, 3.893, 9.186], [8.439, 9.679, 10.627], [5.408, 3.419, 7.31], [9.9, 5.67, 8.012], [3.753, 7.009, 12.928], [6.45, 8.394, 12.83], [10.489, 1.35, 7.294], [3.357, 1.663, 6.014], [1.797, 7.742, 10.856], [8.288, 2.269, 6.374], [9.722, 5.383, 12.89], [3.132, 7.064, 11.431], [2.588, 3.954, 13.801], [7.97, 8.166, 10.246], [9.252, 4.658, 5.524], [2.946, 2.609, 7.295], [0.332, 9.541, 5.863], [4.547, 5.573, 12.987], [2.288, 4.052, 7.623], [7.985, 3.82, 6.056], [8.599, 2.178, 9.01], [7.9, 2.876, 10.281], [4.647, 9.438, 7.095], [2.801, 10.312, 9.172], [0.233, 6.815, 5.841], [1.908, 10.267, 7.813], [6.268, 4.406, 8.299], [8.918, 1.454, 7.613], [4.84, 5.424, 5.692], [1.979, 4.115, 15.282], [10.433, 8.205, 8.09], [2.171, 9.153, 10.151], [6.642, 3.792, 9.75], [7.622, 9.087, 7.37], [9.161, 7.092, 10.16], [4.16, 0.255, 6.242], [5.475, 5.844, 8.266], [10.305, 3.977, 12.04], [4.175, 7.852, 6.848], [10.364, 5.351, 6.479], [8.543, 8.26, 6.317], [1.026, 4.237, 6.622], [3.921, 4.067, 12.902], [6.987, 8.032, 14.315], [4.233, 2.712, 5.098], [7.331, 1.626, 11.183], [5.255, 3.833, 5.713], [7.768, 3.612, 13.857], [6.846, 0.759, 23.525], [4.558, 4.334, 17.643], [6.849, 4.259, 23.535], [1.595, 0.757, 23.525], [3.89, 0.488, 16.394], [2.89, 9.5, 23.156], [5.729, 0.851, 19.965], [4.507, 7.659, 18.127], [9.616, 2.507, 21.766], [2.855, 0.569, 19.595], [1.562, 2.622, 15.827], [9.172, 0.388, 16.554], [9.288, 7.759, 23.577], [6.894, 6.006, 21.573], [1.989, 0.748, 15.818], [3.514, 5.842, 18.696], [6.891, 9.509, 21.568], [1.644, 6.116, 19.364], [5.763, 4.263, 19.898], [0.632, 7.735, 20.01], [2.666, 8.341, 18.428], [6.895, 2.516, 21.571], [0.573, 5.811, 17.817], [7.213, 5.945, 19.421], [1.643, 6.003, 21.573], [2.893, 2.503, 23.159], [6.847, 7.76, 23.526], [7.083, 9.387, 19.453], [8.056, 7.74, 19.667], [8.142, 9.506, 23.151], [4.363, 9.502, 21.766], [0.229, 0.757, 22.051], [8.143, 2.505, 23.155], [8.263, 5.947, 17.618], [8.143, 6.006, 23.158], [2.892, 6.001, 23.16], [0.228, 7.756, 22.052], [4.036, 7.753, 23.583], [4.384, 0.982, 18.384], [4.041, 4.251, 23.585], [0.269, 0.769, 19.96], [5.477, 7.753, 22.055], [7.661, 8.562, 16.873], [4.365, 6.004, 21.772], [6.97, 2.584, 19.498], [1.594, 7.753, 23.528], [0.232, 4.256, 22.056], [3.257, 2.844, 18.452], [9.659, 4.472, 17.701], [9.287, 0.754, 23.576], [9.614, 9.507, 21.76], [6.683, 1.549, 15.19], [4.035, 0.748, 23.578], [1.645, 2.513, 21.572], [9.838, 9.406, 18.471], [0.87, 4.256, 19.901], [8.137, 0.845, 19.05], [1.391, 9.512, 19.359], [5.482, 4.256, 22.059], [5.726, 2.519, 17.9], [1.577, 2.375, 19.43], [8.321, 4.105, 19.31], [4.368, 2.506, 21.772], [1.641, 9.504, 21.569], [9.291, 4.254, 23.579], [5.477, 0.754, 22.053], [5.564, 7.841, 19.881], [6.996, 6.571, 16.065], [1.598, 4.256, 23.534], [4.842, 8.25, 12.975], [9.615, 6.006, 21.769], [2.658, 7.165, 14.058], [9.145, 3.566, 16.022], [10.244, 3.16, 13.525], [5.011, 3.042, 13.535], [10.336, 2.527, 18.245], [5.127, 7.728, 16.235], [9.285, 0.52, 12.609], [0.785, 8.287, 12.0], [5.516, 9.68, 18.039], [5.997, 4.52, 15.903], [3.194, 4.569, 16.27], [5.886, 9.813, 15.628], [1.104, 0.279, 11.804], [5.851, 6.032, 17.903], [1.146, 0.392, 17.63], [9.004, 1.61, 14.583], [1.453, 0.287, 14.045], [9.301, 4.563, 14.447], [6.295, 3.217, 14.706], [0.442, 7.129, 13.969], [9.794, 0.806, 18.261], [9.34, 9.065, 16.777]]}, "notes_on_the_results": {"known_limit": "Where our DFT code holds a lanthanide's 4f shell in the core, it uses pslibrary's PAW files with an added f projector. That projector was set by agreement with VASP, so a repeat in VASP isn't wholly independent. "}, "run_times": ["melt and quench of 2 cells with the learned potential PET-MAD, 64 runs (166 atoms): 2,229 to 7,440 s each on 4 vCPUs (AMD EPYC, Intel Xeon).", "r²SCAN relaxation in our DFT code, 127 runs (166 atoms): 146 to 2,264 s each on 16 vCPUs (AMD EPYC, Intel Xeon).", "HSE06 single point in our DFT code, 4 runs (166 atoms): 524 to 1,050 s each on 16 vCPUs (AMD EPYC, Intel Xeon)."]}